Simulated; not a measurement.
{"formula": "NaPO3", "space_group": "P-1", "property": "electronic permittivity and Born charges", "method": {"name": "HSE06 perturbation theory, with the ions held, on the structure from r²SCAN", "program": "dft", "known_error": "In our tests of HSE06 on 19 crystals without moments, the electronic permittivity was typically 2% from the measured one, and at worst 35% too low."}, "notes": ["The indices and the reflectance, at normal incidence, hold well below the gap and above the vibrations, and the polarisability is by Clausius and Mossotti's relation. A single permittivity is a mean over directions, and the single index and the reflectance follow from the mean electronic permittivity. The principal indices are listed lowest first, and the birefringence is their spread.", "Tensors have x along a and y in the plane of a and b, and a Born tensor is that of the atom at its site's listed position, with a row for each direction of the field. An element's sites are numbered in the structure's order.", "The structure's stability wasn't tested in HSE06.", "The remaining notes are on the crystal's structure and ground state.", "The gap in r²SCAN is typically 20 to 30% too narrow, by our tests."], "structure": {"cell": {"a": 7.017, "b": 7.066, "c": 7.832, "alpha": 93.61, "beta": 103.12, "gamma": 90.01}, "sites": [["Na", "2i", 0.0551, 0.2516, 0.2799], ["Na", "2i", 0.256, 0.4769, 0.0148], ["Na", "2i", 0.4215, 0.7434, 0.7017], ["P", "2i", 0.0405, 0.7369, 0.3187], ["P", "2i", 0.2806, 0.9461, 0.1162], ["P", "2i", 0.3792, 0.2644, 0.6784], ["O", "2i", 0.0431, 0.5623, 0.2016], ["O", "2i", 0.1271, 0.7334, 0.5099], ["O", "2i", 0.132, 0.9133, 0.2424], ["O", "2i", 0.1772, 0.1839, 0.7105], ["O", "2i", 0.2424, 0.8062, 0.962], ["O", "2i", 0.2755, 0.1541, 0.0956], ["O", "2i", 0.3658, 0.2694, 0.4873], ["O", "2i", 0.4415, 0.4381, 0.7968], ["O", "2i", 0.4893, 0.9124, 0.247]], "relaxed_in": "r²SCAN", "starting_structure": "a calculated one from the Materials Project"}, "values": {"electronic_permittivity": 2.25, "refractive_index": 1.5, "principal_refractive_indices": [1.487, 1.5, 1.517], "birefringence": 0.03, "reflectance_below_the_gap": 0.04, "electronic_polarisability_Å3_per_formula_unit": 4.43, "electronic_permittivity_tensor": [[2.3, 0, 0], [0, 2.22, -0.01], [0, -0.01, 2.25]], "born_charges_e": [{"site": "Na1", "mean": 1.12, "tensor": [[1.02, -0.05, 0.01], [-0.08, 1.16, 0.06], [0.07, 0.06, 1.19]]}, {"site": "Na2", "mean": 1.13, "tensor": [[1.05, 0, 0], [0, 1.22, 0.14], [0, 0.1, 1.12]]}, {"site": "Na3", "mean": 1.14, "tensor": [[1.08, 0.05, 0], [0.08, 1.17, 0.06], [-0.05, 0.05, 1.17]]}, {"site": "P1", "mean": 3.34, "tensor": [[3.89, 0.16, -0.11], [0.12, 3.01, -0.06], [-0.15, -0.29, 3.14]]}, {"site": "P2", "mean": 3.37, "tensor": [[3.75, -0.01, 0.02], [0.01, 3.08, -0.57], [-0.01, 0, 3.29]]}, {"site": "P3", "mean": 3.33, "tensor": [[3.91, -0.17, 0.1], [-0.14, 2.98, 0], [0.17, -0.3, 3.11]]}, {"site": "O1", "mean": -1.39, "tensor": [[-1.21, 0.09, 0.12], [0.07, -1.62, -0.42], [0.06, -0.25, -1.34]]}, {"site": "O2", "mean": -1.38, "tensor": [[-1.23, -0.01, -0.15], [0, -1.03, 0.1], [-0.11, 0.06, -1.89]]}, {"site": "O3", "mean": -1.72, "tensor": [[-2.11, -0.89, 0.97], [-0.65, -1.61, 0.55], [0.73, 0.5, -1.45]]}, {"site": "O4", "mean": -1.72, "tensor": [[-3.33, -0.01, 0.02], [0.01, -0.92, 0.05], [0.01, 0.06, -0.92]]}, {"site": "O5", "mean": -1.36, "tensor": [[-1.13, 0, -0.01], [-0.01, -1.28, -0.15], [-0.01, -0.45, -1.66]]}, {"site": "O6", "mean": -1.41, "tensor": [[-1.14, 0, 0], [0, -1.96, 0.1], [0, 0.18, -1.13]]}, {"site": "O7", "mean": -1.35, "tensor": [[-1.22, 0.02, 0.14], [0.01, -0.99, 0.04], [0.09, 0.04, -1.82]]}, {"site": "O8", "mean": -1.39, "tensor": [[-1.22, -0.09, -0.12], [-0.07, -1.61, -0.45], [-0.06, -0.26, -1.34]]}, {"site": "O9", "mean": -1.72, "tensor": [[-2.1, 0.91, -0.99], [0.66, -1.6, 0.55], [-0.73, 0.5, -1.46]]}]}, "measured": ["Measured on NaPO3 (amorphous): refractive index 1.4858 (at 546.06 nm, melt-quenched glass).", "Measured on NaPO3 (amorphous): refractive index 1.482 (at 589 nm).", "Measured on NaPO3 (phase not stated): refractive index 1.51 (at 589 nm, insoluble form, single index listed)."], "ground_state": {"method": "r²SCAN", "program": "dft", "energy_above_hull_meV_per_atom": 0, "magnetic_order": "none"}, "run_times": {"this_property": ["HSE06 single point (30 atoms, 8 k-points): 22 s on 16 vCPUs (Intel Xeon).", "HSE06 DFPT permittivity and Born charges with their ground state (30 atoms, 8 k-points, further k-points of its own for the field's response): 1.8 min on 16 vCPUs (Intel Xeon).", "Together these used 35 vCPU-minutes."]}}